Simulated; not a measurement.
{"series": "recombinative desorption, as the crystal changes (reaction: C₂H₅* + H* → C₂H₆(g); face: (110); cover of the other sites: none; site: two top atoms that face each other across a trough)", "what_changes": "the crystal", "about": "These values are gathered from the members' own records, and the series may have further members that aren't given here. A pair of members is compared in the methods that have both. The methods disagree on it if two put it in opposite orders, each by more than any stated margin, and it's otherwise too close to tell if one is within that margin. Signs are counted likewise. A percentage is null where the mean size is within the margin. Agreement between methods doesn't show that they're right.", "quantities": [{"quantity": "the barrier from the lowest earlier minimum on the surface to the saddle, in eV", "methods_and_checks": ["Plane-wave PAW DFT on slabs in the DFT code, with no zero-point terms. A learned potential proposed the structures, r²SCAN+rVV10 converged them, and any other method is a single point on those. This sort of step missed our check against measurements. Against 6 measured barriers to the desorption of H₂ from Si, Ge and diamond, and of HCl and HBr from Ge, with zero-point terms added and the lowest of our mechanisms for each, r²SCAN+rVV10 was off by 0.33 eV on average (15% of their mean size), and too high in 4. On the same structures the error was 0.34 eV (15%) in HSE06-D3(BJ), 0.43 eV (19%) in rev-vdW-DF2, 0.49 eV (21%) in RPBE. Of 8 differences over 0.3 eV between those cases, r²SCAN+rVV10 had the right sign in 8, and was off by 0.63 eV (39%) on average. Most of the references rest on desorption peaks with an assumed prefactor, and are uncertain by about 15%. The largest misses, on diamond, are each for one mechanism. RPBE has no dispersion term, so can put a state that dispersion binds, as it does a large adsorbed molecule, far too high. The methods' agreement is therefore also counted without it."], "members": [{"member": "AlAs, at two top atoms that face each other across a trough (Al–C₂H₅ and As–H)", "r²SCAN+rVV10": 0.93, "HSE06-D3(BJ)": 0.98, "rev-vdW-DF2": 0.92, "RPBE": 1.01, "ωB97M-V": 1.24}, {"member": "AlSb, at two top atoms that face each other across a trough (Al–C₂H₅ and Sb–H)", "r²SCAN+rVV10": 0.91, "HSE06-D3(BJ)": 0.98, "rev-vdW-DF2": 0.89, "RPBE": 0.99, "ωB97M-V": 1.26}, {"member": "GaAs, at two top atoms that face each other across a trough (Ga–C₂H₅ and As–H)", "r²SCAN+rVV10": 1.04, "HSE06-D3(BJ)": 1.09, "rev-vdW-DF2": 0.99, "RPBE": 1.09, "ωB97M-V": 1.37}, {"member": "GaSb, at two top atoms that face each other across a trough (Ga–C₂H₅ and Sb–H)", "r²SCAN+rVV10": 0.98, "HSE06-D3(BJ)": 1.05, "rev-vdW-DF2": 0.93, "RPBE": 1.04, "ωB97M-V": 1.36}, {"member": "InAs, at two top atoms that face each other across a trough (In–C₂H₅ and As–H)", "r²SCAN+rVV10": 0.84, "HSE06-D3(BJ)": 0.92, "rev-vdW-DF2": 0.81, "RPBE": 0.96, "ωB97M-V": 1.22}, {"member": "InP, at two top atoms that face each other across a trough (In–C₂H₅ and P–H)", "r²SCAN+rVV10": 0.98, "HSE06-D3(BJ)": 1.07, "rev-vdW-DF2": 0.96, "RPBE": 1.11, "ωB97M-V": 1.36}, {"member": "InSb, at two top atoms that face each other across a trough (In–C₂H₅ and Sb–H)", "r²SCAN+rVV10": 0.77, "HSE06-D3(BJ)": 0.86, "rev-vdW-DF2": 0.74, "RPBE": 0.87, "ωB97M-V": 1.17}], "agreement": {"margin": 0.03, "all methods but RPBE": {"on_each_member's_sign": {"agree": 7, "disagree": 0}, "on_each_pair's_order": {"agree": 15, "disagree": 0, "too_close_to_tell": 6}}, "all methods": {"on_each_member's_sign": {"agree": 7, "disagree": 0}, "on_each_pair's_order": {"agree": 14, "disagree": 0, "too_close_to_tell": 7}}, "HSE06-D3(BJ) against r²SCAN+rVV10": {"on_each_member's_sign": {"agree": 7, "disagree": 0}, "on_each_pair's_order": {"agree": 18, "disagree": 0, "too_close_to_tell": 3}, "mean_difference": 0.0714, "mean_absolute_difference_as_percent_of_the_mean_size": 7.8, "mean_absolute_difference_in_changes_between_members_as_percent_of_their_mean_size": 18.1}, "rev-vdW-DF2 against r²SCAN+rVV10": {"on_each_member's_sign": {"agree": 7, "disagree": 0}, "on_each_pair's_order": {"agree": 17, "disagree": 0, "too_close_to_tell": 4}, "mean_difference": -0.03, "mean_absolute_difference_as_percent_of_the_mean_size": 3.3, "mean_absolute_difference_in_changes_between_members_as_percent_of_their_mean_size": 16.4}, "ωB97M-V against r²SCAN+rVV10": {"on_each_member's_sign": {"agree": 7, "disagree": 0}, "on_each_pair's_order": {"agree": 16, "disagree": 0, "too_close_to_tell": 5}, "mean_difference": 0.361, "mean_absolute_difference_as_percent_of_the_mean_size": 39.2, "mean_absolute_difference_in_changes_between_members_as_percent_of_their_mean_size": 34.5}, "RPBE against r²SCAN+rVV10": {"on_each_member's_sign": {"agree": 7, "disagree": 0}, "on_each_pair's_order": {"agree": 16, "disagree": 0, "too_close_to_tell": 5}, "mean_difference": 0.0886, "mean_absolute_difference_as_percent_of_the_mean_size": 9.6, "mean_absolute_difference_in_changes_between_members_as_percent_of_their_mean_size": 32.8}}}, {"quantity": "the largest rise on the whole way from the reactants to the products, any desorption included, in eV", "methods_and_checks": ["Plane-wave PAW DFT on slabs in the DFT code, with no zero-point terms. A learned potential proposed the structures, r²SCAN+rVV10 converged them, and any other method is a single point on those. This sort of step missed our check against measurements. Against 6 measured barriers to the desorption of H₂ from Si, Ge and diamond, and of HCl and HBr from Ge, with zero-point terms added and the lowest of our mechanisms for each, r²SCAN+rVV10 was off by 0.33 eV on average (15% of their mean size), and too high in 4. On the same structures the error was 0.34 eV (15%) in HSE06-D3(BJ), 0.43 eV (19%) in rev-vdW-DF2, 0.49 eV (21%) in RPBE. Of 8 differences over 0.3 eV between those cases, r²SCAN+rVV10 had the right sign in 8, and was off by 0.63 eV (39%) on average. Most of the references rest on desorption peaks with an assumed prefactor, and are uncertain by about 15%. The largest misses, on diamond, are each for one mechanism. RPBE has no dispersion term, so can put a state that dispersion binds, as it does a large adsorbed molecule, far too high. The methods' agreement is therefore also counted without it."], "members": [{"member": "AlAs, at two top atoms that face each other across a trough (Al–C₂H₅ and As–H)", "r²SCAN+rVV10": 0.93, "HSE06-D3(BJ)": 0.98, "rev-vdW-DF2": 0.92, "RPBE": 1.01, "ωB97M-V": 1.24}, {"member": "AlSb, at two top atoms that face each other across a trough (Al–C₂H₅ and Sb–H)", "r²SCAN+rVV10": 0.91, "HSE06-D3(BJ)": 0.98, "rev-vdW-DF2": 0.89, "RPBE": 0.99, "ωB97M-V": 1.26}, {"member": "GaAs, at two top atoms that face each other across a trough (Ga–C₂H₅ and As–H)", "r²SCAN+rVV10": 1.04, "HSE06-D3(BJ)": 1.09, "rev-vdW-DF2": 0.99, "RPBE": 1.09, "ωB97M-V": 1.37}, {"member": "GaSb, at two top atoms that face each other across a trough (Ga–C₂H₅ and Sb–H)", "r²SCAN+rVV10": 0.98, "HSE06-D3(BJ)": 1.05, "rev-vdW-DF2": 0.93, "RPBE": 1.04, "ωB97M-V": 1.36}, {"member": "InAs, at two top atoms that face each other across a trough (In–C₂H₅ and As–H)", "r²SCAN+rVV10": 0.84, "HSE06-D3(BJ)": 0.92, "rev-vdW-DF2": 0.81, "RPBE": 0.96, "ωB97M-V": 1.22}, {"member": "InP, at two top atoms that face each other across a trough (In–C₂H₅ and P–H)", "r²SCAN+rVV10": 0.98, "HSE06-D3(BJ)": 1.07, "rev-vdW-DF2": 0.96, "RPBE": 1.11, "ωB97M-V": 1.36}, {"member": "InSb, at two top atoms that face each other across a trough (In–C₂H₅ and Sb–H)", "r²SCAN+rVV10": 0.77, "HSE06-D3(BJ)": 0.86, "rev-vdW-DF2": 0.74, "RPBE": 0.87, "ωB97M-V": 1.17}], "agreement": {"margin": 0.03, "all methods but RPBE": {"on_each_member's_sign": {"agree": 7, "disagree": 0}, "on_each_pair's_order": {"agree": 15, "disagree": 0, "too_close_to_tell": 6}}, "all methods": {"on_each_member's_sign": {"agree": 7, "disagree": 0}, "on_each_pair's_order": {"agree": 14, "disagree": 0, "too_close_to_tell": 7}}, "HSE06-D3(BJ) against r²SCAN+rVV10": {"on_each_member's_sign": {"agree": 7, "disagree": 0}, "on_each_pair's_order": {"agree": 18, "disagree": 0, "too_close_to_tell": 3}, "mean_difference": 0.0714, "mean_absolute_difference_as_percent_of_the_mean_size": 7.8, "mean_absolute_difference_in_changes_between_members_as_percent_of_their_mean_size": 18.1}, "rev-vdW-DF2 against r²SCAN+rVV10": {"on_each_member's_sign": {"agree": 7, "disagree": 0}, "on_each_pair's_order": {"agree": 17, "disagree": 0, "too_close_to_tell": 4}, "mean_difference": -0.03, "mean_absolute_difference_as_percent_of_the_mean_size": 3.3, "mean_absolute_difference_in_changes_between_members_as_percent_of_their_mean_size": 16.4}, "ωB97M-V against r²SCAN+rVV10": {"on_each_member's_sign": {"agree": 7, "disagree": 0}, "on_each_pair's_order": {"agree": 16, "disagree": 0, "too_close_to_tell": 5}, "mean_difference": 0.361, "mean_absolute_difference_as_percent_of_the_mean_size": 39.2, "mean_absolute_difference_in_changes_between_members_as_percent_of_their_mean_size": 34.5}, "RPBE against r²SCAN+rVV10": {"on_each_member's_sign": {"agree": 7, "disagree": 0}, "on_each_pair's_order": {"agree": 16, "disagree": 0, "too_close_to_tell": 5}, "mean_difference": 0.0886, "mean_absolute_difference_as_percent_of_the_mean_size": 9.6, "mean_absolute_difference_in_changes_between_members_as_percent_of_their_mean_size": 32.8}}}, {"quantity": "the reaction energy, in eV", "methods_and_checks": ["Plane-wave PAW DFT on slabs in the DFT code, with no zero-point terms. A learned potential proposed the structures, r²SCAN+rVV10 converged them, and any other method is a single point on those. This sort of step missed our check against measurements. Against 6 measured barriers to the desorption of H₂ from Si, Ge and diamond, and of HCl and HBr from Ge, with zero-point terms added and the lowest of our mechanisms for each, r²SCAN+rVV10 was off by 0.33 eV on average (15% of their mean size), and too high in 4. On the same structures the error was 0.34 eV (15%) in HSE06-D3(BJ), 0.43 eV (19%) in rev-vdW-DF2, 0.49 eV (21%) in RPBE. Of 8 differences over 0.3 eV between those cases, r²SCAN+rVV10 had the right sign in 8, and was off by 0.63 eV (39%) on average. Most of the references rest on desorption peaks with an assumed prefactor, and are uncertain by about 15%. The largest misses, on diamond, are each for one mechanism. RPBE has no dispersion term, so can put a state that dispersion binds, as it does a large adsorbed molecule, far too high. The methods' agreement is therefore also counted without it."], "members": [{"member": "AlAs, at two top atoms that face each other across a trough (Al–C₂H₅ and As–H)", "r²SCAN+rVV10": -0.42, "HSE06-D3(BJ)": -0.36, "rev-vdW-DF2": -0.46, "RPBE": -0.99, "ωB97M-V": -0.38}, {"member": "AlSb, at two top atoms that face each other across a trough (Al–C₂H₅ and Sb–H)", "r²SCAN+rVV10": -0.53, "HSE06-D3(BJ)": -0.46, "rev-vdW-DF2": -0.56, "RPBE": -1.06, "ωB97M-V": -0.46}, {"member": "GaAs, at two top atoms that face each other across a trough (Ga–C₂H₅ and As–H)", "r²SCAN+rVV10": -0.55, "HSE06-D3(BJ)": -0.51, "rev-vdW-DF2": -0.64, "RPBE": -1.17, "ωB97M-V": -0.54}, {"member": "GaSb, at two top atoms that face each other across a trough (Ga–C₂H₅ and Sb–H)", "r²SCAN+rVV10": -0.71, "HSE06-D3(BJ)": -0.65, "rev-vdW-DF2": -0.78, "RPBE": -1.27, "ωB97M-V": -0.68}, {"member": "InAs, at two top atoms that face each other across a trough (In–C₂H₅ and As–H)", "r²SCAN+rVV10": -0.81, "HSE06-D3(BJ)": -0.76, "rev-vdW-DF2": -0.85, "RPBE": -1.3, "ωB97M-V": -0.78}, {"member": "InP, at two top atoms that face each other across a trough (In–C₂H₅ and P–H)", "r²SCAN+rVV10": -0.48, "HSE06-D3(BJ)": -0.43, "rev-vdW-DF2": -0.51, "RPBE": -0.96, "ωB97M-V": -0.46}, {"member": "InSb, at two top atoms that face each other across a trough (In–C₂H₅ and Sb–H)", "r²SCAN+rVV10": -1.05, "HSE06-D3(BJ)": -0.99, "rev-vdW-DF2": -1.06, "RPBE": -1.48, "ωB97M-V": -1.0}], "agreement": {"margin": 0.03, "all methods but RPBE": {"on_each_member's_sign": {"agree": 7, "disagree": 0}, "on_each_pair's_order": {"agree": 19, "disagree": 0, "too_close_to_tell": 2}}, "all methods": {"on_each_member's_sign": {"agree": 7, "disagree": 0}, "on_each_pair's_order": {"agree": 17, "disagree": 0, "too_close_to_tell": 4}}, "HSE06-D3(BJ) against r²SCAN+rVV10": {"on_each_member's_sign": {"agree": 7, "disagree": 0}, "on_each_pair's_order": {"agree": 19, "disagree": 0, "too_close_to_tell": 2}, "mean_difference": 0.0557, "mean_absolute_difference_as_percent_of_the_mean_size": 8.6, "mean_absolute_difference_in_changes_between_members_as_percent_of_their_mean_size": 4.4}, "rev-vdW-DF2 against r²SCAN+rVV10": {"on_each_member's_sign": {"agree": 7, "disagree": 0}, "on_each_pair's_order": {"agree": 20, "disagree": 0, "too_close_to_tell": 1}, "mean_difference": -0.0443, "mean_absolute_difference_as_percent_of_the_mean_size": 6.8, "mean_absolute_difference_in_changes_between_members_as_percent_of_their_mean_size": 12.1}, "ωB97M-V against r²SCAN+rVV10": {"on_each_member's_sign": {"agree": 7, "disagree": 0}, "on_each_pair's_order": {"agree": 19, "disagree": 0, "too_close_to_tell": 2}, "mean_difference": 0.0357, "mean_absolute_difference_as_percent_of_the_mean_size": 5.5, "mean_absolute_difference_in_changes_between_members_as_percent_of_their_mean_size": 9.2}, "RPBE against r²SCAN+rVV10": {"on_each_member's_sign": {"agree": 7, "disagree": 0}, "on_each_pair's_order": {"agree": 18, "disagree": 0, "too_close_to_tell": 3}, "mean_difference": -0.526, "mean_absolute_difference_as_percent_of_the_mean_size": 80.9, "mean_absolute_difference_in_changes_between_members_as_percent_of_their_mean_size": 30.0}}}]}